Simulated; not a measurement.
{"formula": "Ga2O3", "space_group": "C2/m", "property": "the electronic and static permittivities, Born charges and optical vibrations at Γ", "method": {"name": "the dielectric response, starting from the crystal as relaxed in PBEsol", "program": "our DFT code", "run_in": "PBEsol", "as_run": ["Our DFT code calculated the response to a field and the vibrations at Γ by perturbation theory in PBEsol, for the relaxed crystal. The k-mesh may be coarse for the vibrations. It wasn't refined further, since a small error in their forces would change the static permittivity by under 4%."], "by_quantity": ["birefringence: PBEsol, of the electrons alone, at long wavelengths; in size", "refractive index: PBEsol, of the electrons alone, at long wavelengths"], "in_general": "Perturbation theory gives the electronic permittivity and, except in most magnets, the Born charges. Where it can't take the ground state's functional, another stands in. Harmonic vibrations give the ions' part. Against measurements, r²SCAN's electronic permittivity was typically 5% off (HSE06's 2%), at worst 31% high or 66% low, and the top frequency 3%. Across 120 crystals, r²SCAN's static permittivity was typically 4% off below 20, and 21% above. Our DFT code gives the electrons' response and force constants. A repeat uses VASP. Our own scripts take slopes where runs give only forces or Berry phases, impose symmetry and sum rules, find the modes, and apply Gonze and Lee's formulas."}, "caution": "Some of these results are doubtful; see the notes after them.", "values": {"electronic_permittivity": 4.18, "static_permittivity": 11.9, "refractive_index": 2.044, "birefringence": 0.028, "lowest_optical_vibration_at_Γ_in_cm⁻¹": 106, "highest_vibration_at_Γ_without_the_longitudinal_shift_in_cm⁻¹": 734, "highest_vibration_at_Γ_with_the_longitudinal_shift_in_cm⁻¹": 763}, "structure": {"cell": {"a": 12.278, "b": 3.047, "c": 5.811, "beta": 103.72}, "sites": [["Ga", "4i", 0.0905, 0, 0.2953], ["Ga", "4i", 0.3412, 0, 0.1855], ["O", "4i", 0.1653, 0, 0.6095], ["O", "4i", 0.1732, 0, 0.0628], ["O", "4i", 0.4963, 0, 0.7559]], "relaxed_in": "PBEsol", "starting_structure": "a measured one from the Crystallography Open Database"}, "notes_on_the_results": {"notes": ["Our DFT code calculated the response to a field and the vibrations at Γ by perturbation theory in PBEsol, for the relaxed crystal. The k-mesh may be coarse for the vibrations. It wasn't refined further, since a small error in their forces would change the static permittivity by under 4%.", "Electronic permittivity ε∞, with the ions held: 4.21 along b, and from 4.11 to 4.22 in the plane of a and c, with a mean of 4.18. Well below the gap and above the vibrations, the mean gives a refractive index of 2.044, and the birefringence is 0.028.", "Born charges in e, as means over directions: Ga1 +2.90 (principal values +2.63, +2.89 and +3.18), Ga2 +3.27 (principal values +2.91, +3.45 and +3.45), O1 −2.02 (principal values −2.51, −2.11 and −1.44), O2 −2.17 (principal values −2.51, −2.05 and −1.97), O3 −1.98 (principal values −2.35, −2.27 and −1.33).", "Static permittivity, with the ions free and the cell held: 10.9 along b, and from 10.8 to 13.8 in the plane of a and c, with a mean of 11.9. Of the 7.68 that the ions add to the mean, 2.12 comes from the vibration at 188 cm⁻¹ (kinetic energy 86% O and 14% Ga), 1.16 from that at 414 cm⁻¹ (86% O and 14% Ga) and 1.12 from that at 294 cm⁻¹ (92% O). The polar vibrations' mean frequency, weighted by what each adds and taken over inverse squares, is 269 cm⁻¹.", "Optical vibrations at Γ, without the longitudinal shift, run from 106 to 734 cm⁻¹, and number 27. The lowest one's kinetic energy is 90% Ga, and the highest one's 98% O. With the field that a long polar wave brings, the highest frequency in any direction is 763 cm⁻¹, and that vibration's kinetic energy is 86% O and 14% Ga."]}, "run_times": {"this_calculation": ["Our DFT code, PBEsol DFPT Γ-point phonons, permittivity and Born charges with their ground state (10 atoms, 135 k-points, 240-point k-mesh for the field's response in a reduced basis): 1.7 min on 16 vCPUs (Intel Xeon)."]}}